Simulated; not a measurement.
{"formula": "Mg5AgAu2In2", "space_group": "P4/mbm", "property": "optical response and colour of a metal", "method": {"name": "r²SCAN", "program": "dft", "known_error": "In our tests on 21 metals, its reflectance near 633 nm missed the measured one by 4 percentage points in the median, but by 19 to 28 in copper, TiN and AuAl₂, and in an earlier test by 38 in VN."}, "notes": ["The spectrum is that of independent particles, without local fields or spin–orbit coupling. The free electrons' damping isn't calculated, but taken as 0.1 eV. The transitions between bands are smeared by 0.1 eV, and their lifetimes, which would smooth peaks and dips, are left out.", "A reflectance is a flat surface's at normal incidence, and the colour is that of its mirror reflection in daylight. They and ε are means over polarisations. The film is free-standing and has that mean ε, and the sunlight is AM1.5G. The sphere is far smaller than the wavelength, and a value for a range is a mean over photon energy.", "r²SCAN puts the filled d bands of Au too high, so any transitions from them begin too low, in a true metal by some tenths of an eV.", "The lowest plasmon is taken as the first energy at which ε₁ rises through zero with an ε₂ under 2, or under 5 if that zero is sharp. The strongest peak of energy loss can lie far higher. Over 8 eV ε₁ often grazes zero, so the plasmon can be many eV wide, and another zero could have counted. Its energy hasn't been tested against measurement."], "caution": "The crystal's structure or ground state is in some doubt; see the notes after the results.", "structure": {"cell": {"a": 11.476, "c": 3.174}, "sites": [["Mg", "2c", 0, 0.5, 0.5], ["Mg", "8j", 0.0341, 0.2017, 0.5], ["Ag", "2a", 0, 0, 0], ["Au", "4g", 0.3651, 0.8651, 0], ["In", "4g", 0.1864, 0.6864, 0]], "relaxed_in": "r²SCAN", "starting_structure": "a calculated one from the Alexandria database"}, "values": {"unscreened_plasma_energy_of_free_electrons_eV": 5.99, "least_unscreened_plasma_energy_over_polarisations_eV": 5.82, "polarisation_of_plasmon_and_onset": "none, as they are those of the mean ε", "lowest_plasmon_eV": 9.82, "interband_onset_eV": null, "reflectance_percent": {"450 nm": 84, "550 nm": 85, "633 nm": 86, "650 nm": 86}, "permittivity_at_633_nm": {"ε1": -27, "ε2": 12}, "interband_ε2": {"0.5 eV": 183, "0.75 eV": 103, "1 eV": 53, "1.25 eV": 37, "1.5 eV": 25, "2 eV": 12, "3 eV": 4.4, "5 eV": 1.7}, "plasmonic_quality_−ε1/ε2_at_633_nm": 2.2, "colour_CIELAB": {"L*": 94, "a*": 0, "b*": 1, "C*": 1}, "sunlight_absorbed_by_an_opaque_piece_percent": 14, "daylight_through_a_10_nm_film_percent": 23, "width_of_hyperbolic_range_eV": 0.0, "absorption_of_a_small_sphere_in_water_um2_per_um3": {"400 to 700 nm": 8.4, "700 to 1350 nm": 1.4}, "mean_interband_ε2_from_800_to_2500_nm": 70}, "ground_state": {"method": "r²SCAN", "program": "dft", "energy_above_hull_meV_per_atom": 76, "magnetic_order": "none"}, "notes_on_the_results": {"notes": ["The free electrons' plasma energy is 5.99 eV (5.8 across c and 6.3 along c). With the transitions between bands, the lowest plasmon lies at 9.82 eV, where the mean ε₁ rises through zero and ε₂, with the free electrons' part, is 0.83.", "The mean ε₂ of the transitions between bands is already over 1 at 0.3 eV, the lowest energy that is looked at, so no onset is given. A clear window, in which it stays under 1 just above the plasmon, is looked for only where the plasmon lies under 5 eV.", "Between 0.5 and 5 eV, a small sphere of it in water absorbs with its most prominent peak at 4.91 eV, where its cross-section for each volume is 290 μm² per μm³ and ε is −3.4 + 1.8i. The sphere's plasmon needs ε₁ near −3.5 and a small ε₂.", "The remaining notes are on the crystal's structure and ground state.", "The crystal's relaxation moved far from the starting structure."]}, "run_times": {"this_property": ["r²SCAN single point with independent-particle optics (20 atoms, 144 k-points, 72-point k-mesh for the optics, 256 bands, k·p interpolation between the k-points): 4.4 min on 4 vCPUs (Intel Xeon)."]}}